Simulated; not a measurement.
{"formula": "La2MgNi16", "space_group": "R3m", "property": "orbital make-up of the electronic states", "method": {"name": "r²SCAN, with Löwdin's projections of the states", "program": "our DFT code", "known_error": "In our tests on 61 crystals, our DFT code and VASP agreed within 0.05 eV on a centre and 1 point on a share nine times in ten, but another choice of orbitals often changes a share by 10 to 60% of itself, and typically moves a centre by 0.1 eV, or by 0.3 for an early metal's d and 0.7 for a metal's p."}, "notes": ["Our DFT code projects the states on free atoms' orbitals, made orthogonal by Löwdin's method, and our own script averages over energy, so counts and shares are approximate.", "A shell's centre is the mean energy of the middle 80% of its filled states, over all its element's atoms, and its marks are the means around their 10% and 90% points. Its count includes its share of the bonds, so a formally empty shell has one too.", "Energies are from the Fermi level, and states are counted down to −12 eV, or −17 for La 5d. A shell may have gaps between its marks, so its centre is a mean and needn't be a level. Weight in a distant band can pull a mark far out, and the centre too.", "Densities of states are of both spins, and are converged to about 5%, except beside narrow peaks and in dips. Those at the Fermi level are averaged over about 0.1 eV, so beside a steep edge they take in its tail.", "The rest of the states lies in shells that aren't named, such as most elements' outer s, or in no orbital, as between the atoms. Most metals' empty p shells aren't projected on, so their neighbours' counts and shares take in part of that weight.", "The d shell of La is wide enough to take in part of the neighbours' states, so its weight in the filled states and at the Fermi level can be too high.", "The f shell of La is empty in the free atom, so its count is mixed in from other states, and its weight in the filled states and at the Fermi level depends much on the projection.", "The remaining notes are on the crystal's structure and ground state.", "r²SCAN can give a metal moments that are too large, or that the real one lacks, and can choose the wrong order."], "structure": {"cell": {"a": 8.389, "c": 12.143}, "sites": [["La", "3a", 0, 0, 0], ["La", "3a", 0, 0, 0.3103], ["Mg", "3a", 0, 0, 0.5682], ["Ni", "3a", 0, 0, 0.7633], ["Ni", "9b", 0.164, 0.836, 0.8348], ["Ni", "9b", 0.1681, 0.8319, 0.1493], ["Ni", "9b", 0.1689, 0.8311, 0.4915], ["Ni", "18c", 0.0405, 0.3741, 0.326]], "relaxed_in": "r²SCAN", "starting_structure": "a calculated one from the Alexandria database"}, "values": {"filled_shells": {"La 5d": {"electrons_per_atom": 2.5, "centre_eV": -2.9, "lower_mark_eV": -5.2, "upper_mark_eV": -1.0}, "La 4f": {"electrons_per_atom": 0.3, "centre_eV": -1.86, "lower_mark_eV": -3.7, "upper_mark_eV": -0.5}, "Ni 3d": {"electrons_per_atom": 8.8, "centre_eV": -2.01, "lower_mark_eV": -3.7, "upper_mark_eV": -0.6}}, "states_at_the_fermi_level_per_eV_per_atom": 1.03, "mean_states_per_eV_per_atom_in_ranges_from_the_fermi_level": {"−1.5 to 0 eV": 1.98, "−0.3 to 0 eV": 1.03, "0 to 0.3 eV": 0.89, "0 to 1.5 eV": 0.58}, "shares_at_the_fermi_level_percent": {"Ni 3d": 87, "La 5d": 3, "the rest": 10}, "states_at_the_fermi_level_per_eV_per_atom_of_its_element": {"La 5d": 0.26, "La 4f": 0.044, "Ni 3d": 1.07}}, "ground_state": {"method": "r²SCAN", "program": "our DFT code", "energy_above_hull_meV_per_atom": 30, "magnetic_order": "ferromagnetic"}, "notes_on_the_results": {"notes": ["Within 1.5 eV of the Fermi level the density of states, per eV and atom and averaged over about 0.1 eV, is highest (2.75) at −1.10 eV. Within 1.5 eV of the Fermi level it is lowest (0.38) at +1.00 eV."]}, "run_times": {"this_property": ["Our DFT code, r²SCAN single point with density of states (19 atoms, 6×6×6 k-mesh, 11×11×11 k-mesh for the density of states, spin-polarised): 5.7 min on 16 vCPUs (Intel Xeon)."]}}